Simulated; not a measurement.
{"property": "migration barrier, by several methods", "host": "Al2O3", "host_structure": "corundum", "defect": "interstitial F", "charge": -1, "unpaired_electrons": 0, "definition": "The highest point of the lowest path that was found on which the guest can travel without end in at least one direction, counted from the defect's lowest form (a form is a relaxed local minimum), at a fixed charge and spin. As for diffusion in equilibrium, the path needn't pass through that form, though a guest that starts there has to get out of it first. The guest may take a host atom's site while that atom stays beside it (within 3.3 Å for the lowest form, unless the path has a lower one, and about 4.7 Å on the way, or 0.3 Å more in the larger cell). It leaves out the energy to form the defect, and any trapping at others. That path is r²SCAN's, for travel in all three dimensions. A rough first look in r²SCAN tried the charges +1 and −1. This one was taken as the lowest of those over part of the gap. It needn't be the stable one at a given Fermi level.", "in_every_method": "The structures are r²SCAN's, in fixed supercells on the host's r²SCAN lattice, and the other methods' values are at those. A method shares the doubts of those that it builds on. There is no zero-point, thermal or spin–orbit term, and the two functionals have no added dispersion term. The values are for supercells with no spin polarisation, and a state with opposite moments on two parts of the defect can be lower. A charged cell has a uniform background, and no correction, which would nearly cancel in a barrier.", "check_against_measurements": "The only measured barriers of interstitials in oxides were of H, Li and He in TiO₂, SnO₂ and In₂O₃. The methods agreed far better with each other than with those. The search can miss a lower form or path, which no later method would mend, and a measured barrier can include trapping or be along a harder direction.", "methods": [{"method": "r²SCAN", "program": "dft", "how": "Plane-wave PAW DFT, on the host's r²SCAN lattice, with the supercell fixed and all atoms free. Forms were relaxed from many starts and joined by climbing-image elastic bands, in r²SCAN at 420 eV, in 80 sites with one mean-value k-point. The search then went on from its low forms and hops in 270 sites with the Γ point. In all it took 58 relaxations and 25 bands in r²SCAN. r²SCAN's barrier is from single points on the deciding structures, at 520 eV with one mean-value k-point. Those runs were made earlier, and aren't among the times below.", "known_error": "It missed 5 measured barriers in oxides by 0.42 eV on average (at worst 1.16 too low).", "barrier_eV": 2.41}, {"method": "HSE06", "program": "dft", "how": "r²SCAN's value, plus the change from r²SCAN to HSE06 in self-consistent single points, in 80 sites at 520 eV with one mean-value k-point.", "known_error": "It missed 5 measured barriers in oxides by 0.44 eV on average (at worst 1.17 too low).", "barrier_eV": 2.36}, {"method": "RPA+ on r²SCAN's orbitals", "program": "dft", "how": "r²SCAN's value, plus the change from r²SCAN to exact exchange with random-phase correlation and a local short-range correction, evaluated once on r²SCAN's orbitals. That is for the whole cell of 80 sites at 500 eV, without the cores' correlation, at the one k-point (½, ½, 0).", "known_error": "It missed 5 measured barriers in oxides by 0.47 eV on average (at worst 1.16 too low). Another k-point moved its change by up to 0.24 eV in a test with a small gap, and by 0.03 or less in four others.", "barrier_eV": 2.45, "each_run_with_its_scf": ["5.6 minutes on 32 vCPUs, with 14 GiB", "4.9 minutes on 32 vCPUs, with 14 GiB"]}, {"method": "RPA+ on HSE06's orbitals", "program": "dft", "how": "HSE06's value, plus the change from HSE06 to exact exchange with random-phase correlation and a local short-range correction, evaluated once on HSE06's orbitals. That is for the whole cell of 80 sites at 500 eV, without the cores' correlation, at the one k-point (½, ½, 0).", "known_error": "It missed 5 measured barriers in oxides by 0.47 eV on average (at worst 1.16 too low). Other k-points moved its change by up to 0.05 eV in five hops in Si and Ge.", "barrier_eV": 2.45, "each_run_with_its_scf": ["7.1 minutes on 32 vCPUs, with 19 GiB", "7.3 minutes on 32 vCPUs, with 19 GiB"]}, {"method": "CCSD(T) embedded in RPA+", "program": "dft", "how": "The value in RPA+ on HSE06's orbitals, plus the change when coupled cluster with singles, doubles and perturbative triples replaces it for 64 electrons on and around 1 F, 7 O and 6 Al, in the same cell and at the same k-point. It keeps about 8 to 11 virtual natural orbitals for each occupied one, with an MP2 correction for more. The rest of the crystal stays in RPA+.", "known_error": "It missed 5 measured barriers in oxides by 0.46 eV on average (at worst 1.13 too low). A larger region or more virtual orbitals moved it by up to 0.03 eV in five simple closed-shell hops.", "barrier_eV": 2.47, "each_run_with_its_scf_and_rpa": ["34.4 minutes on 32 vCPUs, with 36 GiB", "30.8 minutes on 32 vCPUs, with 36 GiB"]}], "warnings_in_those_runs": {"correlation_precision": "With these settings, the correlated method runs partly below double precision."}, "structures": {"about": "r²SCAN's places in the smaller cell, in Å, of the atoms near the change, at the minimum and then at the saddle, where like atoms are paired by nearness. The saddle needn't lie beside the minimum, so the arrows needn't show a single hop, and an atom's periodic image may be nearer to the guest than the place that is shown. A star marks CCSD(T)'s region.", "unit_cell_ang": [[4.759, 0.0, 0.0], [-2.379, 4.121, 0.0], [0.0, 0.0, 12.995]], "supercell_ang": [[4.759, 8.242, 0.0], [-4.759, 8.242, 0.0], [0.0, -5.495, 8.663]], "atoms": ["F* 0.00 0.00 0.00 → 1.07 -1.37 -1.08", "O* 1.65 -2.63 -1.08 → 1.82 -3.19 -0.59", "Al* 2.38 -4.11 -1.93 → 2.41 -4.18 -1.86", "Al* 0.00 0.00 1.80 → 0.00 -0.02 1.94", "Al* 0.00 0.00 -1.80 → 0.04 0.03 -1.95", "Al* 0.00 -2.77 -0.23 → 0.04 -2.78 -0.22", "Al* 2.40 -1.39 0.23 → 2.39 -1.56 0.31", "Al* 2.40 -1.36 -2.43 → 2.39 -1.19 -2.47", "O* 1.83 -0.09 -1.19 → 1.82 0.44 -1.58", "O* -0.99 -1.54 -1.19 → -1.07 -1.37 -1.08", "O* 0.99 1.54 1.19 → 0.92 1.34 1.05", "O* -1.83 0.09 1.19 → -1.65 0.10 1.08", "O* -0.84 1.63 -1.19 → -0.71 1.48 -1.10", "O* 0.84 -1.63 1.19 → 0.73 -1.53 1.18", "O 0.73 -1.27 -3.23 → 0.73 -1.21 -3.34", "O 0.73 -4.05 1.09 → 0.64 -4.11 1.25", "O 3.31 -2.77 1.08 → 3.39 -2.76 1.18", "O 1.45 -5.48 -1.08 → 1.47 -5.59 -1.11", "O 3.87 -1.39 -1.09 → 3.74 -1.37 -1.08", "O 4.02 -4.19 -1.09 → 4.09 -4.26 -1.09", "O 3.11 -2.85 -3.27 → 3.07 -2.80 -3.20", "O 0.91 -4.12 -3.24 → 0.92 -4.09 -3.21", "Al 2.38 -4.13 1.93 → 2.37 -4.14 1.92", "Al 0.00 2.77 0.23 → 0.02 2.75 0.23", "Al -2.40 -1.39 0.23 → -2.39 -1.39 0.23", "Al 2.40 1.39 -0.23 → 2.41 1.43 -0.30", "Al -2.40 1.39 -0.23 → -2.37 1.34 -0.25", "O -0.74 -4.25 -1.08 → -0.71 -4.23 -1.07", "Al 4.76 -2.75 -0.24 → 4.76 -2.77 -0.24", "Al 0.00 -5.49 0.24 → 0.03 -5.51 0.26", "O 3.11 -5.62 1.08 → 3.11 -5.62 1.07", "O 3.10 0.11 1.08 → 3.07 0.06 1.04", "O 1.45 2.74 -1.08 → 1.47 2.85 -1.06", "O -1.45 -2.74 1.08 → -1.47 -2.75 1.09", "O -3.10 -0.11 -1.08 → -3.15 -0.11 -1.08"]}, "run_times": ["r²SCAN single point, in the DFT code, 2 runs (81 atoms): 6 to 7 s each on 16 vCPUs (AMD EPYC).", "HSE06 single point, in the DFT code, 2 runs (81 atoms): 23 s each on 16 vCPUs (AMD EPYC).", "RPA+ single point on r²SCAN's orbitals, in the DFT code, 2 runs (81 atoms): 294 to 339 s each on 32 vCPUs (AMD EPYC).", "RPA+ single point on HSE06's orbitals, in the DFT code, 2 runs (81 atoms): 426 to 443 s each on 32 vCPUs (AMD EPYC).", "CCSD(T) within RPA+ single point on HSE06's orbitals, in the DFT code, 2 runs (81 atoms): 1,849 to 2,064 s each on 32 vCPUs (AMD EPYC)."]}